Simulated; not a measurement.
{"material": "amorphous Si₆₈Al₁₈P₁₄ oxide", "family": "silicate glasses and oxynitrides", "design": {"base": "Si", "second": "P", "second_percent": 14, "third": "Al", "third_percent": 18, "fourth": null, "fourth_percent": 0, "nitrogen": 0}, "nominal_atomic_percent": {"Al": 6.04, "O": 66.44, "P": 4.7, "Si": 22.82}, "method": "One cell of this glass, which learned potentials quenched from the melt and DFT then relaxed. One cell's values scatter about the glass's. Springs kept the hot anions from pairing. So fast a quench leaves more disorder than a real glass has, and the composition may really crystallise or unmix. VASP then calculated the cells in r²SCAN+rVV10 at one k-point, without spin. A cell counts as relaxed if no force is over 0.15 eV/Å. A learned potential proposes how the ions follow a strain or a field, and directions in which it slides are pinned. That can leave one cell's modulus a fifth too high. The moduli are Voigt's averages, an upper bound. Neighbours are counted within 1.32 times the cation's usual distance to its three nearest anions, and their means are over the cations. The mean bond length averages each kind of bond's median. The formation energy is from the elements' crystals and molecules, whose runs had their own cutoff and k-meshes, with no correction. The electrons' responses are plain r²SCAN's. The spectrum is of independent electrons on a finer mesh, with the empty bands raised by HSE06's shift. Tauc's line is fitted where α is 30,000 to 200,000 per cm, and no gap is given where it ends well below the cells' lowest transitions. The index is at 633 nm, from ε∞ in a finite field, with that spectrum's dispersion.", "check_against_measurements": {"summary": "Against measurements on dense films and bulk glasses of oxides and oxynitrides, this method's mean error, and its root-mean-square error in a change, were: density 1% low and 5% (45 cases); Young's modulus 18% low and 21% (29 cases); index 1% high and 3% (34 cases); dielectric constant κ 3% low and 37% (76 cases); Tauc gap 13% low and 23% (31 cases, and 1 with no value). Over amorphous materials of all sorts, they were 1% high and 2% for 50 bond lengths, and 1% high and 13% for 53 coordination numbers. No formation energy or thermal conductivity was compared.", "properties": {"density": {"bar": "met", "least_change_taken_as_resolved": "12%"}, "Young's modulus": {"bar": "missed, with an error in a change of 21% (23% among films), against a bar of 11% and 64% for predicting no change", "least_change_taken_as_resolved": "26%"}, "refractive index": {"bar": "missed, with an error in a change of 4.1% among films, against a bar of 3.5% and 19% for predicting no change", "least_change_taken_as_resolved": "7%"}, "dielectric constant κ": {"bar": "missed, with an error in a change of 37% (45% among films), against a bar of 15% and 90% for predicting no change", "least_change_taken_as_resolved": "57%"}, "Tauc gap": {"bar": "missed, with an error in a change of 23%, against a bar of 9% and 39% for predicting no change", "least_change_taken_as_resolved": "26%"}, "mean bond length": {"bar": "missed, with an error in a change of 2.7% among films, against a bar of 2% and 22% for predicting no change", "least_change_taken_as_resolved": "4%"}, "mean coordination number": {"bar": "missed, with an error in a change of 13% (15% among films), against a bar of 10% and 69% for predicting no change", "least_change_taken_as_resolved": "17%"}}}, "atoms_in_the_cell": {"Al": 7, "O": 69, "P": 5, "Si": 23}, "density_g_per_cm3": 2.347, "youngs_modulus_gpa": 73.145, "mean_coordination": 4.0, "mean_bond_length_angstrom": 1.629, "formation_energy_ev_per_atom": -2.903, "static_dielectric_constant": 4.122, "refractive_index": 1.491, "tauc_gap_ev": 7.409, "bulk_modulus_gpa": 48.628, "shear_modulus_gpa": 29.274, "electronic_dielectric_constant": 2.2, "hse06_gap_between_levels_at_gamma_ev": 6.477, "failures": [], "structure_from_the_learned_potential": {"cubic_cell_side_angstrom": 11.433, "positions_angstrom": {"Al": [[7.919, 4.06, 0.504], [4.53, 7.315, 7.96], [9.934, 1.885, 7.233], [5.289, 8.874, 0.941], [5.78, 4.603, 4.346], [5.58, 0.128, 4.719], [8.241, 0.131, 9.002]], "O": [[6.505, 4.892, 1.097], [10.732, 6.096, 7.856], [3.391, 7.279, 6.656], [5.67, 9.42, 10.765], [6.716, 3.439, 3.529], [9.899, 4.239, 4.319], [7.282, 2.316, 1.176], [1.632, 7.805, 2.716], [1.897, 10.482, 2.962], [3.468, 0.872, 1.886], [2.526, 7.079, 0.348], [7.616, 6.84, 2.041], [1.307, 2.335, 2.042], [6.608, 5.141, 5.782], [10.573, 10.791, 11.299], [8.705, 8.567, 3.63], [2.761, 2.849, 6.671], [0.838, 7.964, 6.947], [5.497, 8.722, 7.697], [6.598, 9.241, 2.061], [5.439, 5.81, 7.884], [7.632, 7.588, 9.745], [7.79, 4.056, 10.25], [5.571, 5.904, 3.198], [10.123, 5.901, 10.37], [2.669, 5.02, 10.193], [5.308, 7.096, 1.02], [3.888, 10.984, 9.513], [9.048, 8.858, 1.04], [7.981, 5.47, 7.905], [2.683, 9.694, 7.512], [2.131, 0.718, 8.073], [6.674, 3.577, 7.846], [4.222, 3.959, 4.95], [1.436, 0.259, 0.39], [0.211, 2.104, 6.908], [8.13, 11.294, 0.86], [3.865, 9.71, 1.425], [11.226, 9.155, 3.952], [4.381, 10.709, 3.85], [9.402, 3.177, 8.275], [8.058, 9.256, 7.777], [6.457, 10.999, 8.717], [10.544, 6.605, 3.455], [10.023, 8.256, 9.096], [9.183, 2.062, 5.668], [9.526, 4.488, 1.034], [9.405, 0.375, 7.851], [8.548, 9.992, 10.035], [11.361, 2.119, 4.074], [1.492, 3.082, 8.991], [0.378, 5.718, 5.535], [0.897, 4.35, 3.424], [5.781, 0.578, 11.104], [0.107, 6.379, 1.049], [8.079, 1.347, 10.206], [2.619, 2.586, 11.318], [3.63, 7.37, 9.427], [8.948, 2.097, 3.06], [9.982, 7.612, 5.757], [2.225, 8.957, 5.011], [6.63, 0.82, 3.504], [6.36, 10.715, 6.061], [1.327, 10.221, 9.729], [0.749, 8.99, 0.58], [4.486, 1.496, 5.395], [2.404, 2.417, 4.245], [0.421, 4.068, 11.233], [0.969, 7.041, 9.694]], "P": [[1.127, 2.821, 3.461], [6.202, 6.184, 1.827], [6.598, 5.054, 7.298], [8.49, 8.588, 9.14], [3.558, 2.671, 5.375]], "Si": [[9.763, 2.622, 4.338], [10.864, 6.814, 9.289], [1.79, 3.701, 10.442], [1.576, 2.162, 7.68], [6.5, 9.874, 7.396], [7.949, 8.448, 2.206], [3.477, 10.768, 2.552], [2.497, 10.728, 8.715], [2.491, 6.637, 10.221], [11.201, 6.857, 6.528], [1.397, 9.115, 3.659], [8.129, 3.964, 8.719], [7.328, 2.11, 2.93], [10.101, 8.016, 4.189], [1.235, 7.553, 1.171], [7.276, 1.031, 0.109], [0.713, 10.386, 11.215], [2.283, 1.467, 0.989], [2.333, 8.448, 6.53], [11.107, 5.273, 4.159], [10.75, 5.185, 0.261], [5.375, 10.799, 10.071], [9.123, 10.215, 0.197]]}}, "structure_relaxed_by_dft": {"cubic_cell_side_angstrom": 11.4, "positions_angstrom": {"Al": [[7.894, 4.047, 0.508], [4.519, 7.289, 7.93], [9.92, 1.868, 7.203], [5.258, 8.851, 0.926], [5.765, 4.599, 4.334], [5.551, 0.125, 4.692], [8.229, 0.126, 8.972]], "O": [[6.478, 4.881, 1.083], [10.707, 6.063, 7.85], [3.38, 7.235, 6.628], [5.667, 9.398, 10.728], [6.71, 3.434, 3.527], [9.858, 4.216, 4.306], [7.256, 2.324, 1.167], [1.627, 7.783, 2.729], [1.877, 10.467, 2.953], [3.481, 0.87, 1.884], [2.535, 7.066, 0.361], [7.581, 6.82, 2.038], [1.312, 2.321, 2.031], [6.593, 5.154, 5.763], [10.539, 10.768, 11.27], [8.649, 8.551, 3.641], [2.774, 2.838, 6.653], [0.833, 7.934, 6.934], [5.489, 8.689, 7.656], [6.559, 9.223, 2.05], [5.443, 5.798, 7.874], [7.613, 7.559, 9.721], [7.773, 4.049, 10.221], [5.537, 5.885, 3.179], [10.088, 5.895, 10.361], [2.678, 5.013, 10.169], [5.285, 7.079, 1.007], [3.871, 10.956, 9.487], [9.018, 8.833, 1.05], [7.979, 5.46, 7.875], [2.692, 9.65, 7.496], [2.113, 0.709, 8.039], [6.668, 3.572, 7.81], [4.217, 3.945, 4.933], [1.446, 0.254, 0.389], [0.217, 2.118, 6.861], [8.099, 11.275, 0.864], [3.827, 9.675, 1.4], [11.178, 9.134, 3.951], [4.363, 10.645, 3.841], [9.39, 3.156, 8.251], [8.042, 9.229, 7.76], [6.444, 10.969, 8.687], [10.487, 6.595, 3.443], [9.997, 8.239, 9.075], [9.143, 2.039, 5.654], [9.5, 4.462, 1.051], [9.41, 0.358, 7.836], [8.517, 9.961, 10.014], [11.323, 2.101, 4.05], [1.491, 3.078, 8.958], [0.373, 5.696, 5.512], [0.882, 4.336, 3.396], [5.754, 0.595, 11.065], [0.121, 6.344, 1.067], [8.061, 1.343, 10.17], [2.635, 2.578, 11.278], [3.628, 7.372, 9.398], [8.923, 2.072, 3.037], [9.934, 7.58, 5.759], [2.218, 8.946, 5.003], [6.591, 0.808, 3.465], [6.352, 10.697, 6.033], [1.316, 10.178, 9.699], [0.734, 8.958, 0.59], [4.461, 1.481, 5.357], [2.386, 2.425, 4.239], [0.425, 4.052, 11.197], [0.974, 7.025, 9.681]], "P": [[1.114, 2.81, 3.441], [6.171, 6.165, 1.815], [6.594, 5.052, 7.273], [8.466, 8.562, 9.123], [3.548, 2.662, 5.348]], "Si": [[9.728, 2.597, 4.323], [10.837, 6.796, 9.274], [1.799, 3.692, 10.409], [1.577, 2.162, 7.648], [6.488, 9.846, 7.363], [7.909, 8.429, 2.21], [3.462, 10.73, 2.541], [2.483, 10.692, 8.686], [2.499, 6.628, 10.2], [11.165, 6.825, 6.517], [1.381, 9.101, 3.659], [8.121, 3.953, 8.692], [7.301, 2.102, 2.914], [10.05, 8.0, 4.193], [1.237, 7.527, 1.184], [7.25, 1.041, 0.104], [0.711, 10.353, 11.188], [2.295, 1.462, 0.983], [2.327, 8.413, 6.512], [11.06, 5.259, 4.136], [10.721, 5.163, 0.274], [5.358, 10.776, 10.035], [9.092, 10.192, 0.208]]}}, "run_times": ["melt and quench on the learned potential PET-MAD-S 1.6 (with VASP's single points, to correct its pressure), 6 runs (98 to 104 atoms): 2,815 to 5,354 s each on 4 vCPUs (AMD EPYC, Intel Xeon).", "r²SCAN+rVV10 relaxation in VASP, 6 runs (98 to 104 atoms): 199 to 498 s each on 16 vCPUs (AMD EPYC, Intel Xeon).", "r²SCAN response to a field in VASP, 4 runs (98 to 104 atoms): 807 to 1,874 s each on 16 vCPUs (AMD EPYC, Intel Xeon).", "r²SCAN response to a field in VASP (again, by damped steps, as the Born charges had missed their sum rule), 4 runs (98 to 104 atoms): 1,367 to 2,375 s each on 16 vCPUs (AMD EPYC).", "r²SCAN+rVV10 force constants in VASP, 4 runs (98 to 104 atoms): 586 to 786 s each on 16 vCPUs (AMD EPYC).", "r²SCAN+rVV10 elastic constants in VASP, 6 runs (98 to 104 atoms): 750 to 1,299 s each on 16 vCPUs (AMD EPYC, Intel Xeon).", "HSE06 levels in VASP, 4 runs (98 to 104 atoms): 154 to 225 s each on 16 vCPUs (AMD EPYC, Intel Xeon).", "r²SCAN optical spectrum in VASP, 4 runs (98 to 104 atoms): 403 to 914 s each on 16 vCPUs (AMD EPYC, Intel Xeon)."]}